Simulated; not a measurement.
{"formula": "RbRhAs", "space_group": "P4/nmm", "property": "electric field gradients and quadrupole couplings", "method": {"name": "r²SCAN+rVV10", "program": "dft", "known_error": "In our tests on 74 crystals, 83 quadrupole couplings of various elements lay typically 10% from the measured ones, and within 25% four times in five, though small ones can be far off."}, "notes": ["The gradients are for atoms at rest. Vzz is the tensor's principal value of largest size. A coupling is the size of eQVzz/h, for the isotope's tabulated quadrupole moment Q (Stone, IAEA, INDC(NDS)-0833, 2021)."], "caution": "Some of these results are doubtful; see the notes after them.", "values": {"sites": {"Rb": {"Vzz_1e21_V_per_m2": -4.19, "asymmetry": 0.0, "isotope": "87Rb", "quadrupole_coupling_size_MHz": 13.5, "highest_NQR_line_MHz": 6.76}, "Rh": {"Vzz_1e21_V_per_m2": 0.77, "asymmetry": 0.0}, "As": {"Vzz_1e21_V_per_m2": -5.82, "asymmetry": 0.0, "Vzz_axis": "along c", "isotope": "75As", "quadrupole_coupling_size_MHz": 43.7, "highest_NQR_line_MHz": 21.9}}}, "structure": {"origin_choice": 2, "cell": {"a": 4.021, "c": 11.152}, "sites": [["Rb", "2c", 0.25, 0.25, 0.2965], ["Rh", "2a", 0.75, 0.25, 0], ["As", "2c", 0.25, 0.25, 0.8772]], "relaxed_in": "r²SCAN+rVV10", "starting_structure": "a calculated one, made by putting other elements into a structure from the Materials Project or the Crystallography Open Database and relaxing it with the learned potential PET-OMat"}, "ground_state": {"method": "r²SCAN+rVV10", "program": "dft", "energy_above_hull_meV_per_atom": 0, "magnetic_order": "none"}, "notes_on_the_results": {"notes": ["By Löwdin's projections, As's p orbital along the axis of Vzz holds 1.33 electrons, and the two across it 1.21 each on average. These counts move charge from anions to cations, so they compare only between sites with like neighbours, and to about 0.03 electron. In our tests an imbalance of under 0.2 electron followed the gradient poorly.", "At Rb and Rh, a coarser mesh of k-points may change the gradient by up to a quarter, or by 0.04 × 10²¹ V/m² where it is small."]}, "run_times": {"this_property": ["r²SCAN+rVV10 single point with electric field gradients (6 atoms, 2,250 k-points): 12 s on 16 vCPUs (Intel Xeon).", "r²SCAN+rVV10 single point with electric field gradients (6 atoms, 968 k-points): 26 s on 4 vCPUs (Intel Xeon).", "r²SCAN+rVV10 single point (6 atoms, 486 k-points, spin-polarised): 1.8 min on 4 vCPUs (Intel Xeon).", "Together these used 12 vCPU-minutes."]}}